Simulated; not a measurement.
{"title": "Cd dissolved in CuAl₂", "series": ["Cd in intermetallic compounds, on a host atom's site", "Guests in CuAl₂, on the Al site", "Guests in CuAl₂, on the Cu site"], "method": "Plane-wave PAW DFT in our DFT code, in a neutral periodic cell of the ideal crystal, of fixed size, at 0 K, with no zero-point energy or spin–orbit coupling. The learned potential PET-MAD-S 1.6 proposed starting structures, and gives none of the values. r²SCAN relaxed them with quicker settings: a 2×2×2 k-mesh, a smearing of 0.2 eV, coarser grids, larger cores for a host's late metals, and plane waves that fade out around 390 eV. r²SCAN's energies are single points at those structures, on a 6×6×5 mesh (interpolated from a coarser one) with that cutoff at 450 eV and a search for lower electronic and magnetic states, and are extrapolated from a smearing of 0.1 eV to none. PBEsol, RPBE and optB86b-vdW gave single points on the coarse mesh, with spin only where r²SCAN has moments and with those structures stretched to each one's own lattice, and take r²SCAN's correction for the mesh.", "definitions": "A solution energy is that of putting one guest atom in the crystal, and is positive where that costs energy. The guest comes from hexagonal close-packed Cd. A removed host atom goes to a reservoir at either of two limits. Each is where the host meets that pure element (face-centred cubic Cu; face-centred cubic Al) or, if that comes first, where the other element's vacancies cost nothing. Each method has its own limits, which are named as in r²SCAN. These are outer bounds, which ignore antisites, the host's other compounds and any that the guest would form. A relaxation volume is by how much the defect would swell the crystal at a fixed shape (which the bulk modulus also assumes), from the cell's pressure. The strain energy is roughly what that swelling would take off the solution energy, and hasn't been taken off. A route's highest saddle includes the making of any vacancy, and so is its activation energy in equilibrium, along its easiest direction. Routes and sites that aren't listed aren't compared, and may be lower.", "known_errors": "These solution energies haven't been checked against measurements. In compounds, activation energies were on average 51% off the measured ones, and 9 of 10 were too high. That misses our mark for the values. In tests, a final mesh 1.6 times as dense moved 9 solution energies by 0.03 eV on average (0.9% of their size, and 0.06 eV at most). Cells of twice the size moved 15 solution energies by 0.05 eV on average (1.4% of their size, and 0.19 eV at most). VASP in our DFT code's place moved 9 solution energies by 0.01 eV on average (0.3% of their size, and 0.03 eV at most).", "doubts": ["Some of these results are doubtful; see the notes after them."], "host": {"name": "CuAl₂", "structure": "the θ phase", "space_group": "I4/mcm (140)", "r²SCAN lattice constants, Å": [6.001, 6.001, 4.801], "r²SCAN bulk modulus, GPa": 114, "supercell": "96 sites, at least 12 Å from their images", "formation energy, eV per atom": {"r²SCAN": -0.16, "PBEsol": -0.17, "RPBE": -0.15, "optB86b-vdW": -0.16}, "r²SCAN mean Bader charges, e": {"Cu": -2.1, "Al": 1.06}, "r²SCAN chemical potentials, in eV from the pure elements'": {"Cu-rich": {"Cu": 0.0, "Al": -0.24}, "Al-rich": {"Cu": -0.48, "Al": 0.0}}}, "sites": {"on the Cu site": {"solution energy, eV": {"against pure Cu": {"r²SCAN": 1.86, "PBEsol": 1.6, "RPBE": 1.65, "optB86b-vdW": 1.55}, "Cu-rich": {"r²SCAN": 1.86, "PBEsol": 1.6, "RPBE": 1.65, "optB86b-vdW": 1.55}, "Al-rich": {"r²SCAN": 1.38, "PBEsol": 1.08, "RPBE": 1.19, "optB86b-vdW": 1.07}}, "agreement": "r²SCAN, PBEsol, RPBE and optB86b-vdW put its value against pure Cu from 1.55 to 1.86 eV, a spread of 17% of r²SCAN's value.", "in r²SCAN": {"guest's nearest atoms' distances, Å": {"Cu": [2.46, 2.46], "Al": [2.71, 2.72, 2.72, 2.72, 2.72, 2.72, 2.72, 2.72]}, "guest's Bader charge, e": -1.48, "guest's Bader volume, Å³": 23.6, "guest's moment, μB": 0.0, "relaxation volume, Å³": 14.3, "those distances in the perfect crystal, Å": {"Cu": [2.4, 2.4], "Al": [2.56, 2.56, 2.56, 2.56, 2.56, 2.56, 2.56, 2.56]}, "guest's distance from the site, Å": 0.0, "largest move of a host atom, Å": 0.17, "strain energy of the fixed cell, eV": 0.05, "atoms around the guest (x y z from it, Å)": "Cu 0.00 0.00 -2.46; Cu 0.00 0.00 2.46; Al -0.99 -2.17 -1.29; Al 0.99 2.17 -1.29; Al -2.17 -0.99 1.30; Al -2.18 0.98 -1.30; Al 2.17 0.99 1.30; Al 2.18 -0.99 -1.30; Al 0.99 -2.18 1.30; Al -0.98 2.18 1.30"}}, "on the Al site": {"solution energy, eV": {"against pure Al": {"r²SCAN": 0.78, "PBEsol": 0.69, "RPBE": 0.74, "optB86b-vdW": 0.7}, "Cu-rich": {"r²SCAN": 0.54, "PBEsol": 0.42, "RPBE": 0.52, "optB86b-vdW": 0.46}, "Al-rich": {"r²SCAN": 0.78, "PBEsol": 0.69, "RPBE": 0.74, "optB86b-vdW": 0.7}}, "agreement": "r²SCAN, PBEsol, RPBE and optB86b-vdW put its value against pure Al from 0.69 to 0.78 eV, a spread of 12% of r²SCAN's value.", "in r²SCAN": {"guest's nearest atoms' distances, Å": {"Cu": [2.66, 2.66, 2.66, 2.66], "Al": [2.79, 2.93, 2.93, 3.04, 3.04, 3.04, 3.04, 3.19, 3.2, 3.29, 3.29]}, "guest's Bader charge, e": -0.14, "guest's Bader volume, Å³": 18.7, "guest's moment, μB": 0.0, "relaxation volume, Å³": 6.0, "those distances in the perfect crystal, Å": {"Cu": [2.56, 2.56, 2.56, 2.56], "Al": [2.7, 2.85, 2.85, 3.07, 3.07, 3.07, 3.07, 3.19, 3.19, 3.19, 3.19]}, "guest's distance from the site, Å": 0.11, "largest move of a host atom, Å": 0.2, "strain energy of the fixed cell, eV": 0.01, "atoms around the guest (x y z from it, Å)": "Cu -0.91 -2.18 1.21; Cu -0.91 -2.18 -1.21; Cu 2.19 0.91 1.21; Cu 2.19 0.91 -1.21; Al -1.97 1.97 0.00; Al 1.18 -1.18 2.41; Al 1.18 -1.18 -2.41; Al -1.84 -0.08 2.42; Al -1.84 -0.08 -2.42; Al 0.08 1.84 2.42; Al 0.08 1.84 -2.42; Al -2.96 -1.20 0.00; Al 1.21 2.96 0.00; Al 1.16 -3.07 0.00; Al 3.08 -1.16 0.00"}}}, "compared": {"Cu-rich": {"lowest of these sites": {"r²SCAN": "Al site", "PBEsol": "Al site", "RPBE": "Al site", "optB86b-vdW": "Al site"}, "each route's highest saddle over the guest on its lowest site, eV": {"by Al vacancies": {"r²SCAN": 1.58, "PBEsol": 1.73, "RPBE": 1.51, "optB86b-vdW": 1.57}}}, "Al-rich": {"lowest of these sites": {"r²SCAN": "Al site", "PBEsol": "Al site", "RPBE": "Al site", "optB86b-vdW": "Al site"}, "each route's highest saddle over the guest on its lowest site, eV": {"by Al vacancies": {"r²SCAN": 1.82, "PBEsol": 2.0, "RPBE": 1.74, "optB86b-vdW": 1.81}}}}, "notes_on_the_results": {"doubts": ["The route by Al vacancies has doubts, which its own record lists."]}, "run_times": ["r²SCAN relaxation of the perfect supercell, in our DFT code (96 atoms): 31 s on 16 vCPUs (AMD EPYC).", "r²SCAN single points at the full cutoff, on the fine mesh with a search for lower electronic states, and on the coarse mesh, in our DFT code (96 atoms): 420 s on 16 vCPUs (AMD EPYC).", "single points in PBEsol, RPBE, optB86b-vdW, in our DFT code (96 atoms): 53 s on 8 vCPUs (AMD EPYC).", "relaxations of a reference crystal or molecule in each functional, in our DFT code, 8 runs (1 to 6 atoms): 5 to 119 s each on 8 vCPUs (AMD EPYC, Intel Xeon 6975P-C, Intel Xeon Platinum 8488C).", "a search for single sites' forms with the learned potential PET-MAD-S 1.6, which only proposes structures, 2 runs (96 atoms): 78 to 112 s each on 4 vCPUs (AMD EPYC).", "r²SCAN relaxations of one site, in our DFT code, 2 runs (96 atoms): 27 to 37 s each on 8 vCPUs (AMD EPYC 9755).", "r²SCAN single points at the full cutoff, on the fine mesh with a search for lower electronic states, and on the coarse mesh, in our DFT code, 2 runs (96 atoms): 24 to 26 s each on one H100.", "single points in PBEsol, RPBE, optB86b-vdW, in our DFT code, 2 runs (96 atoms): 10 to 11 s each on one H100."]}